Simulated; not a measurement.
{"formula": "Ca3Rh2P3", "space_group": "Cmcm", "property": "plasma frequency and Fermi velocity", "method": {"name": "r²SCAN", "program": "The DFT code and BoltzTraP2 26.3.1", "known_error": "In our tests on 28 metals, its plasma frequencies missed the measured ones by 13% in the median and were mostly too high, most of all in the magnets Fe and FeSn, at 1.7 and 2.6 times the measured."}, "notes": ["BoltzTraP2 interpolated the bands from 350 irreducible k-points. The sums over the Fermi surface are at 300 K, without spin–orbit coupling. The plasma frequency is Drude's, unscreened. All electrons are taken to have one mean free path λ, which isn't calculated. Correlations that make electrons heavier are left out."], "values": {"plasma_frequency_eV": 2.15, "rms_fermi_velocity_1e5_m_per_s": 3.05, "resistivity_times_mean_free_path_1e-16_ohm_m2": 35.6, "lowest_plasma_frequency_eV": 1.25, "highest_plasma_frequency_eV": 2.88, "resistivity_times_mean_free_path_along_best_axis_1e-16_ohm_m2": 22.4, "resistivity_times_mean_free_path_along_worst_axis_1e-16_ohm_m2": 82.1}, "structure": {"cell": {"a": 4.092, "b": 10.847, "c": 13.821}, "sites": [["Ca", "4c", 0, 0.1594, 0.25], ["Ca", "8f", 0, 0.429, 0.113], ["Rh", "8f", 0, 0.2768, 0.5699], ["P", "4c", 0, 0.8453, 0.25], ["P", "8f", 0, 0.1231, 0.048]], "relaxed_in": "r²SCAN", "starting_structure": "a calculated one from the Alexandria database"}, "ground_state": {"method": "r²SCAN", "program": "dft", "energy_above_hull_meV_per_atom": 95, "magnetic_order": "none"}, "notes_on_the_results": {"notes": ["The plasma frequency is 2.88 eV along a, 2.00 along c and 1.25 along b, with a root mean square of 2.15. On their own k-mesh, these sums have 0.36 states per eV and atom at the Fermi level.", "The resistivity times λ is 22.4 × 10⁻¹⁶ Ω m² along a, 36.4 along c and 82.1 along b, with a harmonic mean of 35.6."]}, "run_times": {"this_property": ["r²SCAN single point with band energies, 5 runs (16 atoms, 180 k-points): from 19 s (bands at 60 k-points) to 71 s (bands at 320 k-points) on 16 vCPUs (Intel Xeon), summing to 3.5 min.", "BoltzTraP2, band interpolation and Boltzmann transport, 3 runs (16 atoms, 7 bands): from 2 s (60 irreducible k-points) to 3 s (350 irreducible k-points) on 4 vCPUs (Intel Xeon), summing to 8 s.", "Together these used 56 vCPU-minutes."]}}